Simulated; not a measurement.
{"formula": "Ba2NiIrZn6", "space_group": "R-3m", "property": "relaxed structure and formation energy", "method": {"name": "r²SCAN", "program": "dft", "known_error": "On alloys and other crystals with few anions or none in our tests, it missed measured formation enthalpies by 0.05 eV per atom and volumes by 1.5% on average. Its competing phases and elements may have used any of our builds. Put on one zero, their energies agreed within 0.13 meV per atom in nine of ten, but about one magnetic run in fifty ended in another state."}, "notes": ["A learned potential took the relaxation's first steps, and DFT finished it. No distortion of lower symmetry was looked for, except any that an order of spins or orbitals brings, so the crystal may be unstable against one.", "The values with spin–orbit coupling rest on a further run, with no atom moved. All the others leave it out.", "The hull is built from a list of measured and predicted phases of these elements, in the same method. Most of those were relaxed by a learned potential and then loosely by DFT, which in a few left the potential's cell as it was.", "In our tests the cohesive energies of 22 transition metals missed by 0.4 eV per atom on average, and a compound carries its elements' errors in proportion.", "The states at the Fermi level are averaged over about 0.1 eV.", "The formation energy is relative to bcc Ba, ferromagnetic fcc Ni, fcc Ir and hcp Zn.", "Our list of phases has no other structure of this formula, so none was compared."], "structure": {"cell": {"a": 6.658, "c": 16.795}, "sites": [["Ba", "6c", 0, 0, 0.2817], ["Ni", "3a", 0, 0, 0], ["Ir", "3b", 0, 0, 0.5], ["Zn", "18h", 0.143, 0.857, 0.1]], "relaxed_in": "r²SCAN", "before_relaxation": {"source": "a calculated one from the Alexandria database", "space_group": "R-3m", "cell": {"a": 6.752, "c": 16.961}, "sites": [["Ba", "6c", 0, 0, 0.2833], ["Ni", "3a", 0, 0, 0], ["Ir", "3b", 0, 0, 0.5], ["Zn", "18h", 0.1426, 0.8574, 0.101]]}}, "values": {"formation_energy_eV_per_atom": -0.324, "energy_above_hull_meV_per_atom": 0, "cohesive_energy_eV_per_atom": 2.79, "band_gap_eV": 0.0, "states_at_fermi_level_per_eV_per_atom": 0.24, "unenhanced_sommerfeld_coefficient_mJ_per_K2_per_mol_of_atoms": 0.57, "density_g_per_cm3": 7.09, "volume_Å3_per_atom": 21.49, "magnetic_order": "none", "formation_energy_with_spin_orbit_eV_per_atom": -0.322, "band_gap_with_spin_orbit_eV": 0.0, "states_at_fermi_level_with_spin_orbit_per_eV_per_atom": 0.25, "dimensions_of_bonding": 3, "is_polar": false, "nearest_neighbours_Å": {"Ni–Zn": 2.35, "Ir–Zn": 2.46, "Ba–Zn": 3.36}, "neighbours": {"Ba": "12 Zn (3 at 3.36, 6 at 3.44 and 3 at 3.47 Å)", "Ni": "6 Zn at 2.35 Å", "Ir": "6 Zn at 2.46 Å [octahedron, angles 79 to 101°]", "Zn": "1 Ni at 2.35 Å, 1 Ir at 2.46 Å (Ni–Zn–Ir 162°), 4 Zn (2 at 2.86 and 2 at 3.14 Å) and 4 Ba (1 at 3.36, 2 at 3.44 and 1 at 3.47 Å)"}, "shortest_distances_of_other_pairs_Å": {"Ba–Ir": 3.67, "Ba–Ni": 3.94}, "lowest_mixture_of_other_formulas": [{"formula": "BaIrZn3", "space_group": "Imma", "share_of_atoms": 0.5, "formation_energy_eV_per_atom": -0.393, "structure_is_from": "OQMD"}, {"formula": "BaNi2Zn3", "space_group": "Cmcm", "share_of_atoms": 0.3, "formation_energy_eV_per_atom": -0.235, "structure_is_from": "OQMD"}, {"formula": "BaZn5", "space_group": "Cmcm", "share_of_atoms": 0.129, "formation_energy_eV_per_atom": -0.26, "structure_is_from": "the Materials Project"}, {"formula": "Ba2Zn3", "space_group": "Immm", "share_of_atoms": 0.071, "formation_energy_eV_per_atom": -0.215, "structure_is_from": "Alexandria"}], "energy_above_that_mixture_meV_per_atom": -8}, "notes_on_the_results": {"notes": ["No lower state came from starting with parallel spins."]}, "run_times": {"relaxation_and_ground_state": ["The learned potential PET-OMat, first guess at the structure, which DFT may not use (10 atoms): 8 s on 4 vCPUs (Intel Xeon).", "r²SCAN single point, 5 runs (10 atoms): from 9 s (196 k-points, light settings) to 16 s (196 k-points, spin-polarised, light settings) on 4 vCPUs (AMD EPYC), summing to 68 s.", "r²SCAN relaxation (10 atoms, 6×6×6 k-mesh, 5 steps): 7 s on 16 vCPUs (AMD EPYC).", "r²SCAN single point with band energies (10 atoms, 6×6×6 k-mesh, bands at 111 k-points): 8 s on 16 vCPUs (AMD EPYC).", "r²SCAN single point with density of states (10 atoms, 108 k-points, 864-point k-mesh for the density of states): 9 s on 16 vCPUs (AMD EPYC).", "r²SCAN+SOC single point with density of states (10 atoms, 108 k-points, 864-point k-mesh for the density of states): 25 s on 16 vCPUs (AMD EPYC).", "Together these used 18 vCPU-minutes."]}}